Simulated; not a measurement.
{"formula": "CsCu2I2Cl", "space_group": "P2_1/m", "property": "orbital make-up of the electronic states", "method": {"name": "r²SCAN+rVV10, with Löwdin's projections of the states", "program": "our DFT code", "known_error": "In our tests on 61 crystals, our DFT code and VASP agreed within 0.05 eV on a centre and 1 point on a share nine times in ten, but another choice of orbitals often changes a share by 10 to 60% of itself, and typically moves a centre by 0.1 eV, or by 0.3 for an early metal's d and 0.7 for a metal's p."}, "notes": ["Our DFT code projects the states on free atoms' orbitals, made orthogonal by Löwdin's method, and our own script averages over energy, so counts and shares are approximate.", "A shell's centre is the mean energy of the middle 80% of its filled states, over all its element's atoms, and its marks are the means around their 10% and 90% points. Its count includes its share of the bonds, so a formally empty shell has one too.", "Energies are from the valence-band top, and states are counted down to −12 eV, or −17 for Cs 5p, I 5p and Cl 3p. A shell may have gaps between its marks, so its centre is a mean and needn't be a level. Weight in a distant band can pull a mark far out, and the centre too.", "The shares of the highest filled and the lowest empty state are means over any states that are degenerate with them. Those within 0.3 eV can differ, since a flatter band nearby can outweigh that state.", "The empty d shell of Cs isn't projected on, so the other atoms' shares take in part of that weight.", "These states are calculated without spin–orbit coupling, which would split Cs 5p and I 5p.", "The remaining notes are on the crystal's structure and ground state.", "r²SCAN binds monovalent Cu in halides too weakly against divalent Cu and the metal, by 0.3 to 0.5 eV for each Cu atom in our tests against measurement. So it makes the real CuCl, CuBr and CuI unstable, and halides with less Cu too stable.", "r²SCAN+rVV10 puts Cu's and Ag's filled d levels too high, so such a compound's gap is typically 1 to 2 eV too narrow, and can close."], "caution": "Some of these results are doubtful; see the notes after them.", "structure": {"cell": {"a": 7.73, "b": 5.829, "c": 8.525, "beta": 108.05}, "sites": [["Cs", "2e", 0.1138, 0.25, 0.3192], ["Cu", "4f", 0.3863, 0.5224, 0.8541], ["I", "2e", 0.6384, 0.25, 0.4135], ["I", "2e", 0.6793, 0.25, 0.9041], ["Cl", "2e", 0.1456, 0.25, 0.7789]], "relaxed_in": "r²SCAN+rVV10", "starting_structure": "a calculated one, made by putting other elements into a structure from the Materials Project or the Crystallography Open Database and relaxing it with the learned potential PET-OMat"}, "values": {"filled_shells": {"Cs 5p": {"electrons_per_atom": 6.0, "centre_eV": -8.45, "lower_mark_eV": -8.5, "upper_mark_eV": -8.3}, "Cu 3d": {"electrons_per_atom": 9.9, "centre_eV": -1.44, "lower_mark_eV": -3.3, "upper_mark_eV": -0.5}, "I 5p": {"electrons_per_atom": 5.5, "centre_eV": -3.08, "lower_mark_eV": -5.0, "upper_mark_eV": -0.6}, "Cl 3p": {"electrons_per_atom": 5.7, "centre_eV": -3.59, "lower_mark_eV": -4.9, "upper_mark_eV": -1.2}}, "shares_within_0.3_eV_of_the_valence_band_top_percent": {"Cu 3d": 59, "I 5p": 33, "Cl 3p": 6, "the rest": 2}, "shares_within_0.3_eV_of_the_conduction_band_bottom_percent": {"I 5p": 17, "Cu 3d": 3, "Cl 3p": 1, "the rest": 80}, "shares_of_the_highest_filled_state_percent": {"Cu 3d": 52, "I 5p": 44, "Cl 3p": 2, "the rest": 2}, "shares_of_the_lowest_empty_state_percent": {"I 5p": 14, "Cu 3d": 3, "the rest": 83}}, "ground_state": {"method": "r²SCAN+rVV10", "program": "our DFT code", "energy_above_hull_meV_per_atom": 7, "magnetic_order": "none"}, "notes_on_the_results": {"notes": ["The highest energy at which Cs 5p holds most of the states is −8.33 eV, and the next band begins 2.60 eV above that.", "The rest of the states lies in shells that aren't named, such as most elements' outer s, or in no orbital, as between the atoms. At the conduction-band bottom it is so large that the named shells are a poor description. Most metals' empty p shells aren't projected on, so their neighbours' counts and shares take in part of that weight."]}, "run_times": {"this_property": ["Our DFT code, r²SCAN+rVV10 single point with density of states (12 atoms, 60 k-points, 560-point k-mesh for the density of states): 39 s on 16 vCPUs (AMD EPYC)."]}}